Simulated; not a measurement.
{"formula": "Hf3Ge2", "space_group": "P4/mbm", "property": "surface energy and work function", "of": {"face": "(1 0 0)", "terminations": ["Hf, with Ge at 0.93 Å beneath it as cut", "Ge, with Hf at 0.28 Å beneath it as cut"]}, "method": {"name": "r²SCAN on a slab", "program": "dft", "known_error": "In our r²SCAN tests, work functions were 0.2 eV too low on average and up to 0.7 (37 faces of 16 crystals), and five elements' mean surface energies within 21% of measurement; compounds' are untested."}, "notes": ["The surface stress is rough: in our test on one face of a metal, it went from 0.8 to 1.9 N/m with the mesh and the thickness.", "The cut breaks 26.6 Hf–Hf (3.23 to 3.74 Å), 22.8 Hf–Ge (2.79 to 2.84 Å) and 3.8 Ge–Ge (2.63 Å) bonds per nm², for the two new faces together.", "The slab's two sides differ, so its energy and stress are their means, and any pair of numbers is in the order of the terminations.", "The slab is bare and stoichiometric. A learned potential (PET-OMat) chose its cut and starting positions, from which r²SCAN relaxed it, with its middle held. A reconstruction may have been missed, and no other thickness was tried.", "The values leave out spin–orbit coupling."], "structure": {"cell": {"a": 7.115, "c": 3.703}, "sites": [["Hf", "2a", 0, 0, 0], ["Hf", "4h", 0.1698, 0.6698, 0.5], ["Ge", "4g", 0.3693, 0.8693, 0]], "relaxed_in": "r²SCAN", "starting_structure": "a calculated one from the Materials Project", "slab": {"atoms": 20, "thickness_A": 14.2, "surface_cell": {"a": 3.7, "b": 7.11, "gamma": 90.0}}}, "values": {"mean_surface_energy_J_per_m2": 2.02, "work_function_eV": [3.36, 4.09], "mean_tensile_surface_stress_averaged_over_directions_N_per_m": 1.9, "outer_atoms_move_out_from_slab_middle_A": [{"Hf": -0.13}, {"Ge": 0.01}]}, "ground_state": {"method": "r²SCAN", "program": "dft", "energy_above_hull_meV_per_atom": 0, "magnetic_order": "none"}, "notes_on_the_results": {"notes": ["Another cut of this face gives 2.01 J/m²."]}, "run_times": {"this_property": ["The learned potential PET-OMat, first guess at the structure, which DFT may not use (10 atoms): 11 s on 4 vCPUs (Intel Xeon).", "The learned potential PET-OMat, screening and relaxations of candidate slabs, 4 runs (at most 112 atoms): from 28 s (1 face) to 3.4 min (11 faces) on 16 vCPUs (AMD EPYC), summing to 5.2 min.", "r²SCAN relaxation in a fixed cell, 5 runs (cell with vacuum): from 4.5 min (30 atoms, 40 k-points, 4 steps) to 9.7 min (40 atoms, 30 k-points, 5 steps) on 16 vCPUs (AMD EPYC), summing to 36 min.", "r²SCAN single point, 9 runs: from 17 s (10 atoms, 1,152 k-points) to 4.5 min (40 atoms, 60 k-points, cell with vacuum) on 16 vCPUs (AMD EPYC), summing to 16 min.", "Together these used 15 vCPU-hours.", "These runs were for 5 cuts of its faces together."]}}